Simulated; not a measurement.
{"formula": "Tl3TiCl7", "space_group": "Cm", "property": "spin–orbit splittings at the band edges", "method": {"name": "r²SCAN with spin–orbit coupling", "program": "dft", "known_error": "In our tests on 11 semiconductors with no atom heavier than tellurium, r²SCAN's split-off energies were typically 5% under the measured ones (in Carrier and Wei, arXiv:cond-mat/0403409), while its gaps are usually too narrow, and its spin splittings have had only one test against measurement (Sakano et al., arXiv:1205.3005)."}, "notes": ["The bands, and so the gap, were made self-consistent with spin–orbit coupling, with no atom moved.", "Coordinates of k are in the reciprocal axes of the conventional cell.", "The remaining notes are on the crystal's structure and ground state.", "The gap of a halide in r²SCAN+rVV10 is typically 25 to 35% too narrow, by our tests."], "caution": "Some of these results are doubtful; see the notes after them.", "structure": {"cell": {"a": 9.54, "b": 9.788, "c": 7.323, "beta": 112.78}, "sites": [["Tl", "2a", 0, 0, 0], ["Tl", "4b", 0.0285, 0.2554, 0.4421], ["Ti", "2a", 0.518, 0, -0.0669], ["Cl", "2a", 0.3756, 0, 0.1293], ["Cl", "2a", 0.6595, 0, 0.7264], ["Cl", "2a", 0.9864, 0, 0.6165], ["Cl", "4b", 0.1834, 0.3295, 0.1264], ["Cl", "4b", 0.3643, 0.1725, 0.7322]], "relaxed_in": "r²SCAN+rVV10", "starting_structure": "a calculated one from the Alexandria database"}, "values": {"r²SCAN_gap_without_the_coupling_eV": 1.73, "r²SCAN_gap_with_the_coupling_eV": 1.73, "valence_top_at": "near k = (0.67, 0, 0)", "conduction_bottom_at": "Γ", "valence_spin_splitting_meV": 5, "conduction_spin_splitting_meV": 0, "conduction_spin_splitting_coefficient_α_eV_Å": "under 0.05"}, "ground_state": {"method": "r²SCAN+rVV10", "program": "dft", "energy_above_hull_meV_per_atom": 71, "magnetic_order": "none"}, "notes_on_the_results": {"notes": ["Without the coupling, the conduction edge at Γ has three levels within 214 meV. With it, the second pair of levels there lies 153 meV higher than the first, and the third 224 meV higher. The closest fit to one threefold level has a split-off energy of 55 meV. That doesn't count as a value, since unrelated levels can fit an energy so far under their spread by chance.", "Without the coupling, the valence edge isn't a threefold level that lies clear of the other bands, so it gets no split-off energy.", "Spins at the valence edge: the band's two branches lie 4.8 meV apart. The edge is a valley away from the k-points at which time reversal makes them meet, so it has no linear coefficient. Of such points the band comes nearest to the edge at the zone-boundary point k = (0, 1, 0), 18 meV lower, near which its branches part by 2αk, with α of 0.07 eV Å along [0 1 0] and next to nothing across it.", "Spins at the conduction edge: the band's two branches lie within 1 meV of each other. Near Γ they have no splitting that is linear in k, or one with a coefficient under 0.05 eV Å. The fit gives about 0.024, which is too small to be resolved here.", "The remaining notes are on the crystal's structure and ground state.", "The crystal's relaxation moved far from the starting structure.", "The crystal's strongest bonds, judged by their lengths, formed layers before its relaxation, and now form a three-dimensional network."]}, "run_times": {"this_property": ["r²SCAN single point, 2 runs (11 atoms): 14 s (36 k-points) and 55 s (144 k-points) on 4 vCPUs (Intel Xeon).", "r²SCAN single point with band energies, 2 runs (11 atoms, 36 k-points): 12 s (bands at 58 k-points) and 26 s (bands at 88 k-points) on 16 vCPUs (Intel Xeon).", "r²SCAN single point with band energies, 3 runs (11 atoms, 36 k-points): from 15 s (bands at 15 k-points) to 54 s (bands at 45 k-points) on 4 vCPUs (Intel Xeon), summing to 88 s.", "r²SCAN+SOC single point with band energies (11 atoms, 36 k-points, with a search for the band edges over many further k-points): 77 s on 16 vCPUs (Intel Xeon).", "Together these used 41 vCPU-minutes."]}}